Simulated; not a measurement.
{"subject": "A step of wet etching: the Si–O bond of SiF₂–O in the ring SiF₂O(SiH₂O)₄, attacked in water by water, with 3 further water molecules", "context": "The cluster is a free molecule that stands for one site of SiO₂, with no lattice to hold it. The etchant is met in rinses and every aqueous bath. Clusters and etchants are crossed systematically, so this needn't be a workable etch, and one step's rate isn't a film's etch rate.", "cluster_smiles": "F[Si:1]1(F)O[SiH2]O[SiH2]O[SiH2]O[SiH2][O:2]1", "etchant_smiles": "[OH2:3]", "numbered_atoms": "1 is the centre, 2 leaves it, and 3 or an atom like it attacks. Protons on N, O, S and halogens are free to move, so the names are of the starting forms.", "total_charge": 0, "method": {"search": "A learned potential (OrbMol-v2), with a correction for the solvent that we fitted to DFT, searched at random for the complexes, intermediates and saddles, with protons passing directly or by way of the other molecules. It kept only paths on which the named etchant breaks the named bond, though a water may bind the centre too, and which leave the cluster's other bonds whole. So an attack by another of the molecules, on another bond or on a capping group may be faster. Most of that search ran on a quicker network that we taught to copy the potential, which then refined the lowest. All structures are closed shells, so no path by way of radicals, or of the solid's own electrons and holes, was searched.", "structures_and_vibrations": "B3LYP-D4 in PySCF, in a C-PCM continuum of water with SMD's radii (but at least 2 Å for metals), then converged the lowest candidates, followed each saddle downhill to both its ends by relaxations in short steps, and gave the vibrations, by differences of its forces. Its basis is def2-SVP on H to F, and def2-TZVP on heavier atoms without the main groups' f functions, with diffuse functions on N, chalcogens and halogens. Every structure, vibration and energy here is from DFT or beyond. ", "energies": "Final energies are single points by PySCF, in the def2-TZVPD basis with density fitting, in SMD's continuum of water at 25 °C, with SMD18's radii for Br and I and at least 2 Å for each metal. Elements past Kr have def2's scalar-relativistic core potentials, and there is no other relativity, no spin–orbit coupling and no counterpoise correction. The second continuum is C-PCM, with 1.2 times the van der Waals radii (1.32 Å for H, and at least 2.4 Å for metals) and no surface tensions. The values in a vacuum are on the same structures. There most ions with two or more negative charges don't bind their last electrons, which only the basis holds in. CCSD(T) is a composite estimate of its basis limit in a vacuum, with ωB97M-V's solvation energy added: Hartree–Fock in quadruple zeta, MP2's correlation extrapolated from triple and quadruple zeta (both by PySCF), and Psi4's DLPNO-CCSD(T) less its local MP2 in triple zeta, with its normal cut-offs, but for a tight one on pairs and looser ones on triples. The bases are jun-cc-pV(n+d)Z for H, B to F and Al to Cl, cc-pwCVnZ for the d block, and aug-cc-pwCVnZ less its highest diffuse shell for the heavier p block, with core potentials from Cu on. The d block's outer cores and the heavier p block's d shells are correlated, and other cores are frozen. On 14 small reactions of ours, the local approximation was 0.014 eV (0.6% of their mean size) from canonical CCSD(T) on average, and at most 0.04 eV (3%), and bound every complex a little too weakly.", "charges_and_bond_orders": "Charges, Wiberg's bond orders (both in intrinsic atomic orbitals) and frontier levels are ωB97M-V's in SMD. Atoms are numbered by their lines in that point's own structure, and angles are in degrees.", "free_energies": "A free energy adds to each method's energy the zero-point and thermal terms of a rigid rotor and harmonic oscillator, with Grimme's free-rotor entropy for soft modes, at 1 mol/L. Each state is the lowest arrangement that was found for it, with no symmetry number or entropy of conformers, so values are for one bond. Changes of conformer and of hydrogen bonds, the moves of protons away from an intermediate's centre or within the reactants' and products' complexes, and a metal's uptake of water are all taken to be fast.", "barriers_and_rates": "The barrier is the largest rise in free energy along the path, from the separate reactants, their complex, or any intermediate that is reached before that rise's top. B3LYP-D4, with estimated thermal terms, judges which minima off the path are so reached. But where such a minimum seemed deep enough to raise the barrier, and its way in lay within about 30 kJ/mol of that top, ωB97M-V at 25 °C settles it for all methods. Every method's barrier is along the path that is lowest by ωB97M-V, which needn't be its own lowest. Rates are Eyring's, with no tunnelling or recrossing. The continuum is that of pure water at 25 °C at every temperature, which is a rough stand-in for a hot or concentrated bath, and its own entropy is counted in the energy. Bringing molecules together costs a gas's entropy here, so a barrier from the separate reactants probably grows too fast with temperature, by roughly 15 kJ/mol in 100 K, and these rates give no reliable activation energy."}, "known_errors": "These calculations missed their check against measurements, in every method. On 31 measured rates of molecules in water, ωB97M-V's barriers are 13 kJ/mol (17%) off on average, which is over a hundredfold in rate. It orders 49 of 53 clearly different pairs of molecules' rates rightly, but its differences are about as far off as the measured ones are large. Against 19 etch rates of Si, Ge and their compounds, each taken as one site's barrier, it's 27 kJ/mol (30%) off, and orders only 16 of 21 clear pairs rightly, so it doesn't predict selectivities. Its 22 activation energies are 30 kJ/mol (51%) too low on average. No molecule tested an oxidation, fluoride's attack on Si, or any bond of Si or Ge but Si–O, and nothing tested HfO₂, ZrO₂, a low-k film or any III–V compound but AlN. For Si–O bonds, ωB97M-V's barriers are 13 kJ/mol (19%) too high on average for four methylsiloxanes with H₃O⁺ and OH⁻, but 30 (30%) too low against six etch rates of silica. In our own tests, three new searches in place of the one, with an earlier and less thorough way of following them up, moved 102 barriers by 4 kJ/mol (6%) on average, 13 of them by over 10, and by at most 26. Converging and vibrating the structures again in a triple-zeta basis on every atom moved 21 smaller cases' barriers by 1.2 kJ/mol (1.4%) on average, and by at most 4. The forces leave out the grid's response. Adding it, on a finer grid, moved 34 structures' free energies by 0.3 kJ/mol on average (0.4% of a typical barrier), and by at most 3.", "separate_reactants": {"about": "The zero of every level is the cluster alone at 1 mol/L, and the etchant together with its waters at 13.8 mol/L, which is pure water's 55.3 shared among such clusters, each in the continuum.", "cluster": {"centre": "Si2", "centre's_charge": 2.08, "centre's_neighbours": [{"atoms": "Si2–O12", "group": "O(Si), which leaves", "length_ang": 1.596, "bond_order": 0.77, "charge": -1.02, "hydrogen_bonds_accepted": 0}, {"atoms": "Si2–F1", "group": "F", "length_ang": 1.593, "bond_order": 0.65, "charge": -0.57, "hydrogen_bonds_accepted": 0, "angle_from_the_leaving_atom": 109}, {"atoms": "Si2–F3", "group": "F", "length_ang": 1.595, "bond_order": 0.64, "charge": -0.57, "hydrogen_bonds_accepted": 0, "angle_from_the_leaving_atom": 110}, {"atoms": "Si2–O4", "group": "O(Si)", "length_ang": 1.593, "bond_order": 0.77, "charge": -1.02, "hydrogen_bonds_accepted": 0, "angle_from_the_leaving_atom": 114}], "highest_filled_eV": -10.875, "lowest_empty_eV": 0.789}, "etchant_with_its_waters": {"molecules": "4 H₂O", "highest_filled_eV": -11.552}}, "mechanism": "associative: the centre takes a new group, and the bond breaks afterwards", "lowest_path_found": [{"point": "the reactants' complex", "molecules": "Si₅H₈O₅F₂ + 4 H₂O", "free_energy_at_25_C_kJ_per_mol": {"ωB97M-V": 19.2, "PBE0-D3(BJ)": 23.3, "r²SCAN-D4": 16.6, "LC-ωPBE-D3(BJ)": 23.4, "ωB97M-V in C-PCM": 19.7}, "energy_without_thermal_terms_by_ωB97M-V_kJ_per_mol": -31.5, "centre": "Si2", "centre's_charge": 2.07, "centre's_neighbours": [{"atoms": "Si2–O12", "group": "O(Si), which leaves", "length_ang": 1.59, "bond_order": 0.76, "charge": -1.01, "hydrogen_bonds_accepted": 0}, {"atoms": "Si2–F1", "group": "F", "length_ang": 1.595, "bond_order": 0.65, "charge": -0.57, "hydrogen_bonds_accepted": 0, "angle_from_the_leaving_atom": 111}, {"atoms": "Si2–F3", "group": "F", "length_ang": 1.603, "bond_order": 0.63, "charge": -0.58, "hydrogen_bonds_accepted": 0, "angle_from_the_leaving_atom": 108}, {"atoms": "Si2–O4", "group": "O(Si)", "length_ang": 1.593, "bond_order": 0.77, "charge": -1.01, "hydrogen_bonds_accepted": 0, "angle_from_the_leaving_atom": 116}]}, {"point": "saddle 1", "what": "Between the two ends of its descents, Si2–O15 forms.", "unstable_mode_per_cm": "136i", "that_mode_mostly_changes": ["Si2–O15"], "free_energy_at_25_C_kJ_per_mol": {"ωB97M-V": 36.9, "PBE0-D3(BJ)": 39.1, "r²SCAN-D4": 33.9, "LC-ωPBE-D3(BJ)": 38.7, "ωB97M-V in C-PCM": 42.4}, "energy_without_thermal_terms_by_ωB97M-V_kJ_per_mol": -22.0, "centre": "Si2", "centre's_charge": 2.01, "centre's_neighbours": [{"atoms": "Si2–O12", "group": "O(Si), which leaves", "length_ang": 1.613, "bond_order": 0.72, "charge": -1.02, "hydrogen_bonds_accepted": 0}, {"atoms": "Si2–F1", "group": "F", "length_ang": 1.643, "bond_order": 0.58, "charge": -0.61, "hydrogen_bonds_accepted": 0, "angle_from_the_leaving_atom": 99}, {"atoms": "Si2–F3", "group": "F", "length_ang": 1.61, "bond_order": 0.63, "charge": -0.58, "hydrogen_bonds_accepted": 0, "angle_from_the_leaving_atom": 118}, {"atoms": "Si2–O4", "group": "O(Si)", "length_ang": 1.614, "bond_order": 0.73, "charge": -1.01, "hydrogen_bonds_accepted": 0, "angle_from_the_leaving_atom": 121}, {"atoms": "Si2–O15", "group": "OH₂", "length_ang": 2.2, "bond_order": 0.24, "charge": -0.7, "hydrogen_bonds_accepted": 1, "angle_from_the_leaving_atom": 81}]}, {"point": "intermediate 1", "what": "an adduct", "molecules": "Si₅H₁₀O₆F₂ + 3 H₂O", "free_energy_at_25_C_kJ_per_mol": {"ωB97M-V": 18.7, "PBE0-D3(BJ)": 22.3, "r²SCAN-D4": 15.6, "LC-ωPBE-D3(BJ)": 18.9, "ωB97M-V in C-PCM": 24.7}, "energy_without_thermal_terms_by_ωB97M-V_kJ_per_mol": -37.3, "centre": "Si2", "centre's_charge": 1.97, "centre's_neighbours": [{"atoms": "Si2–O12", "group": "O(Si), which leaves", "length_ang": 1.645, "bond_order": 0.69, "charge": -1.02, "hydrogen_bonds_accepted": 0}, {"atoms": "Si2–F1", "group": "F", "length_ang": 1.629, "bond_order": 0.61, "charge": -0.59, "hydrogen_bonds_accepted": 0, "angle_from_the_leaving_atom": 118}, {"atoms": "Si2–F3", "group": "F", "length_ang": 1.691, "bond_order": 0.52, "charge": -0.61, "hydrogen_bonds_accepted": 0, "angle_from_the_leaving_atom": 94}, {"atoms": "Si2–O4", "group": "O(Si)", "length_ang": 1.646, "bond_order": 0.69, "charge": -1.01, "hydrogen_bonds_accepted": 0, "angle_from_the_leaving_atom": 121}, {"atoms": "Si2–O16", "group": "OH₂", "length_ang": 1.866, "bond_order": 0.42, "charge": -0.72, "hydrogen_bonds_accepted": 0, "angle_from_the_leaving_atom": 90}], "imaginary_modes_counted_as_real_per_cm": ["32i"]}, {"point": "saddle 2", "what": "Between the two ends of its descents, H26 moves from O16 to O13.", "unstable_mode_per_cm": "330i", "that_mode_mostly_changes": ["O16–H26", "O13–H26"], "free_energy_at_25_C_kJ_per_mol": {"ωB97M-V": 16.7, "PBE0-D3(BJ)": 17.9, "r²SCAN-D4": 6.8, "LC-ωPBE-D3(BJ)": 14.9, "ωB97M-V in C-PCM": 31.1}, "energy_without_thermal_terms_by_ωB97M-V_kJ_per_mol": -30.1, "note": "By ωB97M-V, with the thermal terms, it lies under a neighbouring minimum, and so is no barrier from that side.", "centre": "Si2", "centre's_charge": 1.96, "centre's_neighbours": [{"atoms": "Si2–O12", "group": "O(Si), which leaves", "length_ang": 1.658, "bond_order": 0.68, "charge": -1.01, "hydrogen_bonds_accepted": 0}, {"atoms": "Si2–F1", "group": "F", "length_ang": 1.689, "bond_order": 0.52, "charge": -0.65, "hydrogen_bonds_accepted": 0, "angle_from_the_leaving_atom": 92}, {"atoms": "Si2–F3", "group": "F", "length_ang": 1.753, "bond_order": 0.44, "charge": -0.61, "hydrogen_bonds_accepted": 1, "angle_from_the_leaving_atom": 90}, {"atoms": "Si2–O4", "group": "O(Si)", "length_ang": 1.66, "bond_order": 0.68, "charge": -1.01, "hydrogen_bonds_accepted": 0, "angle_from_the_leaving_atom": 120}, {"atoms": "Si2–O16", "group": "OH", "length_ang": 1.696, "bond_order": 0.63, "charge": -0.8, "hydrogen_bonds_accepted": 1, "angle_from_the_leaving_atom": 120}], "other_changing_bonds": [{"atoms": "O13–H26", "length_ang": 1.164, "bond_order": 0.46}, {"atoms": "O16–H26", "length_ang": 1.253, "bond_order": 0.37}]}, {"point": "intermediate 2", "what": "an adduct", "molecules": "Si₅H₉O₆F₂⁻ + H₃O⁺ + 2 H₂O", "free_energy_at_25_C_kJ_per_mol": {"ωB97M-V": 32.9, "PBE0-D3(BJ)": 32.5, "r²SCAN-D4": 24.7, "LC-ωPBE-D3(BJ)": 30.5, "ωB97M-V in C-PCM": 51.2}, "energy_without_thermal_terms_by_ωB97M-V_kJ_per_mol": -36.1, "centre": "Si2", "centre's_charge": 1.94, "centre's_neighbours": [{"atoms": "Si2–O12", "group": "O(Si), which leaves", "length_ang": 1.697, "bond_order": 0.61, "charge": -0.99, "hydrogen_bonds_accepted": 1}, {"atoms": "Si2–F1", "group": "F", "length_ang": 1.691, "bond_order": 0.51, "charge": -0.65, "hydrogen_bonds_accepted": 0, "angle_from_the_leaving_atom": 90}, {"atoms": "Si2–F3", "group": "F", "length_ang": 1.735, "bond_order": 0.47, "charge": -0.63, "hydrogen_bonds_accepted": 0, "angle_from_the_leaving_atom": 89}, {"atoms": "Si2–O4", "group": "O(Si)", "length_ang": 1.682, "bond_order": 0.64, "charge": -1.0, "hydrogen_bonds_accepted": 1, "angle_from_the_leaving_atom": 117}, {"atoms": "Si2–O16", "group": "OH", "length_ang": 1.664, "bond_order": 0.74, "charge": -0.91, "hydrogen_bonds_accepted": 0, "angle_from_the_leaving_atom": 121}]}, {"point": "saddle 3", "what": "Between the two ends of its descents, H29 moves from O15 to O12.", "unstable_mode_per_cm": "382i", "that_mode_mostly_changes": ["O15–H29", "O12–H29"], "free_energy_at_25_C_kJ_per_mol": {"ωB97M-V": 37.7, "PBE0-D3(BJ)": 36.2, "r²SCAN-D4": 28.9, "LC-ωPBE-D3(BJ)": 32.5, "ωB97M-V in C-PCM": 42.2}, "energy_without_thermal_terms_by_ωB97M-V_kJ_per_mol": -14.2, "note": "By ωB97M-V, with the thermal terms, it lies under a neighbouring minimum, and so is no barrier from that side.", "centre": "Si2", "centre's_charge": 1.97, "centre's_neighbours": [{"atoms": "Si2–O12", "group": "OH(Si), which leaves", "length_ang": 1.84, "bond_order": 0.44, "charge": -0.9, "hydrogen_bonds_accepted": 0}, {"atoms": "Si2–F1", "group": "F", "length_ang": 1.629, "bond_order": 0.61, "charge": -0.59, "hydrogen_bonds_accepted": 0, "angle_from_the_leaving_atom": 88}, {"atoms": "Si2–F3", "group": "F", "length_ang": 1.692, "bond_order": 0.53, "charge": -0.63, "hydrogen_bonds_accepted": 0, "angle_from_the_leaving_atom": 178}, {"atoms": "Si2–O4", "group": "O(Si)", "length_ang": 1.651, "bond_order": 0.67, "charge": -1.01, "hydrogen_bonds_accepted": 0, "angle_from_the_leaving_atom": 88}, {"atoms": "Si2–O16", "group": "OH", "length_ang": 1.663, "bond_order": 0.7, "charge": -0.87, "hydrogen_bonds_accepted": 1, "angle_from_the_leaving_atom": 88}], "other_changing_bonds": [{"atoms": "O12–H29", "length_ang": 1.162, "bond_order": 0.45}, {"atoms": "O15–H29", "length_ang": 1.258, "bond_order": 0.37}]}, {"point": "intermediate 3", "what": "an adduct", "molecules": "Si₅H₁₀O₆F₂ + 3 H₂O", "free_energy_at_25_C_kJ_per_mol": {"ωB97M-V": 41.0, "PBE0-D3(BJ)": 39.6, "r²SCAN-D4": 35.3, "LC-ωPBE-D3(BJ)": 37.0, "ωB97M-V in C-PCM": 45.4}, "energy_without_thermal_terms_by_ωB97M-V_kJ_per_mol": -18.8, "centre": "Si2", "centre's_charge": 1.98, "centre's_neighbours": [{"atoms": "Si2–O12", "group": "OH(Si), which leaves", "length_ang": 1.884, "bond_order": 0.4, "charge": -0.86, "hydrogen_bonds_accepted": 0}, {"atoms": "Si2–F1", "group": "F", "length_ang": 1.625, "bond_order": 0.61, "charge": -0.59, "hydrogen_bonds_accepted": 0, "angle_from_the_leaving_atom": 87}, {"atoms": "Si2–F3", "group": "F", "length_ang": 1.681, "bond_order": 0.54, "charge": -0.63, "hydrogen_bonds_accepted": 0, "angle_from_the_leaving_atom": 179}, {"atoms": "Si2–O4", "group": "O(Si)", "length_ang": 1.644, "bond_order": 0.67, "charge": -1.01, "hydrogen_bonds_accepted": 0, "angle_from_the_leaving_atom": 86}, {"atoms": "Si2–O16", "group": "OH", "length_ang": 1.658, "bond_order": 0.71, "charge": -0.88, "hydrogen_bonds_accepted": 1, "angle_from_the_leaving_atom": 86}]}, {"point": "saddle 4", "what": "Between the two ends of its descents, Si2–O12 breaks.", "unstable_mode_per_cm": "118i", "that_mode_mostly_changes": ["Si2–O12"], "free_energy_at_25_C_kJ_per_mol": {"ωB97M-V": 39.8, "PBE0-D3(BJ)": 42.7, "r²SCAN-D4": 38.6, "LC-ωPBE-D3(BJ)": 40.7, "ωB97M-V in C-PCM": 45.6}, "energy_without_thermal_terms_by_ωB97M-V_kJ_per_mol": -17.8, "note": "By ωB97M-V, with the thermal terms, it lies under a neighbouring minimum, and so is no barrier from that side.", "centre": "Si2", "centre's_charge": 1.99, "centre's_neighbours": [{"atoms": "Si2–O12", "group": "OH(Si), which leaves", "length_ang": 2.186, "bond_order": 0.24, "charge": -0.86, "hydrogen_bonds_accepted": 0}, {"atoms": "Si2–F1", "group": "F", "length_ang": 1.647, "bond_order": 0.57, "charge": -0.62, "hydrogen_bonds_accepted": 0, "angle_from_the_leaving_atom": 176}, {"atoms": "Si2–F3", "group": "F", "length_ang": 1.613, "bond_order": 0.62, "charge": -0.58, "hydrogen_bonds_accepted": 0, "angle_from_the_leaving_atom": 81}, {"atoms": "Si2–O4", "group": "O(Si)", "length_ang": 1.63, "bond_order": 0.69, "charge": -1.01, "hydrogen_bonds_accepted": 0, "angle_from_the_leaving_atom": 81}, {"atoms": "Si2–O16", "group": "OH", "length_ang": 1.614, "bond_order": 0.81, "charge": -0.93, "hydrogen_bonds_accepted": 0, "angle_from_the_leaving_atom": 86}]}, {"point": "the products' complex", "molecules": "Si₅H₁₀O₆F₂ + 3 H₂O", "free_energy_at_25_C_kJ_per_mol": {"ωB97M-V": 26.1, "PBE0-D3(BJ)": 22.7, "r²SCAN-D4": 19.1, "LC-ωPBE-D3(BJ)": 25.5, "ωB97M-V in C-PCM": 29.2}, "energy_without_thermal_terms_by_ωB97M-V_kJ_per_mol": -24.9, "centre": "Si2", "centre's_charge": 2.05, "centre's_neighbours": [{"atoms": "Si2–O12", "group": "OH(Si), which leaves", "length_ang": 3.543, "bond_order": 0, "charge": -0.9, "hydrogen_bonds_accepted": 1}, {"atoms": "Si2–F1", "group": "F", "length_ang": 1.598, "bond_order": 0.64, "charge": -0.57, "hydrogen_bonds_accepted": 0}, {"atoms": "Si2–F3", "group": "F", "length_ang": 1.599, "bond_order": 0.64, "charge": -0.57, "hydrogen_bonds_accepted": 0}, {"atoms": "Si2–O4", "group": "O(Si)", "length_ang": 1.598, "bond_order": 0.76, "charge": -1.01, "hydrogen_bonds_accepted": 0}, {"atoms": "Si2–O13", "group": "OH", "length_ang": 1.601, "bond_order": 0.82, "charge": -0.91, "hydrogen_bonds_accepted": 1}]}], "barrier": {"at_25_C_kJ_per_mol": {"ωB97M-V": 41.0, "PBE0-D3(BJ)": 42.7, "r²SCAN-D4": 38.6, "LC-ωPBE-D3(BJ)": 40.7, "ωB97M-V in C-PCM": 51.2}, "range_over_the_methods_kJ_per_mol": 12.6, "that_range_as_percent_of_ωB97M-V's_barrier": 31, "by_ωB97M-V_it_runs": "from the separate reactants to intermediate 3", "its_parts_by_ωB97M-V_kJ_per_mol": {"energy_in_a_vacuum": -1.2, "the_continuum": -17.6, "zero_point_energy": 8.9, "thermal_enthalpy": -2.8, "minus_T_times_entropy": 53.8}, "the_same_rise_by_the_structures'_B3LYP-D4_kJ_per_mol": 41.3}, "rates": [{"celsius": 25, "barrier_by_ωB97M-V_kJ_per_mol": 41.0, "log10_of_the_rate_per_second_in_pure_water": {"ωB97M-V": 5.6, "PBE0-D3(BJ)": 5.3, "r²SCAN-D4": 6.0, "LC-ωPBE-D3(BJ)": 5.7, "ωB97M-V in C-PCM": 3.8}}, {"celsius": 80, "barrier_by_ωB97M-V_kJ_per_mol": 51.0, "log10_of_the_rate_per_second_in_pure_water": {"ωB97M-V": 5.3, "PBE0-D3(BJ)": 5.1, "r²SCAN-D4": 5.7, "LC-ωPBE-D3(BJ)": 5.4, "ωB97M-V in C-PCM": 3.7}}, {"celsius": 160, "barrier_by_ωB97M-V_kJ_per_mol": 65.5, "log10_of_the_rate_per_second_in_pure_water": {"ωB97M-V": 5.1, "PBE0-D3(BJ)": 4.9, "r²SCAN-D4": 5.4, "LC-ωPBE-D3(BJ)": 5.2, "ωB97M-V in C-PCM": 3.6}}], "another_path": {"mechanism": "associative: the centre takes a new group, and the bond breaks afterwards", "points": ["the reactants' complex", "saddle 1", "intermediate 1", "saddle 2", "intermediate 2", {"point": "saddle 5", "what": "Between the two ends of its descents, Si2–O12 breaks and H31 moves from O16 to O12.", "unstable_mode_per_cm": "504i", "that_mode_mostly_changes": ["O12–H31", "O16–H31"], "free_energy_at_25_C_kJ_per_mol": {"ωB97M-V": 42.5, "PBE0-D3(BJ)": 41.9, "r²SCAN-D4": 33.5, "LC-ωPBE-D3(BJ)": 38.8, "ωB97M-V in C-PCM": 57.8}, "energy_without_thermal_terms_by_ωB97M-V_kJ_per_mol": -5.5, "centre": "Si2", "centre's_charge": 1.96, "centre's_neighbours": [{"atoms": "Si2–O12", "group": "O(Si), which leaves", "length_ang": 1.868, "bond_order": 0.43, "charge": -0.93, "hydrogen_bonds_accepted": 1}, {"atoms": "Si2–F1", "group": "F", "length_ang": 1.638, "bond_order": 0.59, "charge": -0.58, "hydrogen_bonds_accepted": 0, "angle_from_the_leaving_atom": 87}, {"atoms": "Si2–F3", "group": "F", "length_ang": 1.689, "bond_order": 0.53, "charge": -0.63, "hydrogen_bonds_accepted": 0, "angle_from_the_leaving_atom": 177}, {"atoms": "Si2–O4", "group": "O(Si)", "length_ang": 1.647, "bond_order": 0.67, "charge": -1.02, "hydrogen_bonds_accepted": 0, "angle_from_the_leaving_atom": 88}, {"atoms": "Si2–O13", "group": "OH", "length_ang": 1.652, "bond_order": 0.74, "charge": -0.91, "hydrogen_bonds_accepted": 1, "angle_from_the_leaving_atom": 90}], "other_changing_bonds": [{"atoms": "O12–H31", "length_ang": 1.249, "bond_order": 0.37}, {"atoms": "O16–H31", "length_ang": 1.174, "bond_order": 0.45}], "other_imaginary_modes_counted_as_real_per_cm": ["33i"]}, "the products' complex"], "barrier_at_25_C_kJ_per_mol": {"ωB97M-V": 42.5, "PBE0-D3(BJ)": 41.9, "r²SCAN-D4": 33.9, "LC-ωPBE-D3(BJ)": 38.8, "ωB97M-V in C-PCM": 57.8}}, "net_reaction": {"about": "That bond's reaction with the neutral reagent, between separate molecules in the continuum with no explicit water, each at 1 mol/L but for water, which is pure. Against eight measured equilibria, ωB97M-V's net reactions are 28 kJ/mol (109%) too favourable for the four in which HF replaces a borate's OH, and 6 (47%) off on average for the rest.", "smiles": "F[Si]1(F)O[SiH2]O[SiH2]O[SiH2]O[SiH2]O1 + O >> O[SiH2]O[SiH2]O[SiH2]O[SiH2]O[Si](O)(F)F", "free_energy_at_25_C_kJ_per_mol": {"ωB97M-V": 22.4, "PBE0-D3(BJ)": 21.4, "r²SCAN-D4": 19.0, "LC-ωPBE-D3(BJ)": 24.2, "CCSD(T)": 27.0, "ωB97M-V in C-PCM": 23.0}, "energy_without_thermal_terms_by_ωB97M-V_kJ_per_mol": -9.8}, "starts_in_the_search": 10254, "series": ["SiF₂ in a ring of O and SiH₂, in which what changes is the ring's size", "SiF₂–O in the ring SiF₂O(SiH₂O)₄ with each etchant"], "structures_ang": {"the separate cluster": ["F -0.097 -2.881 -2.501", "Si 0.026 -1.600 -1.564", "F 1.368 -0.873 -2.027", "O 0.161 -2.073 -0.049", "Si 0.680 -1.972 1.514", "O 1.730 -0.728 1.640", "Si 2.090 0.814 1.212", "O 0.857 1.422 0.323", "Si -0.479 2.358 0.187", "O -1.751 1.401 -0.208", "Si -2.408 0.358 -1.279", "O -1.222 -0.645 -1.842", "H 1.383 -3.221 1.849", "H -0.504 -1.734 2.358", "H 3.304 0.798 0.377", "H 2.263 1.610 2.443", "H -0.253 3.339 -0.892", "H -0.782 2.997 1.482", "H -3.423 -0.448 -0.580", "H -2.944 1.081 -2.444"], "the reactants' complex": ["F 1.560 -3.244 0.275", "Si 0.301 -2.659 -0.509", "F 0.044 -3.749 -1.656", "O -1.006 -2.652 0.402", "Si -1.933 -2.074 1.633", "O -2.223 -0.484 1.424", "Si -3.017 0.715 0.644", "O -2.401 0.940 -0.854", "Si -1.467 1.846 -1.846", "O -0.003 1.149 -2.066", "Si 0.886 -0.172 -2.403", "O 0.666 -1.280 -1.212", "O 3.414 -0.152 0.603", "O 0.986 -0.724 1.705", "O 2.550 2.402 0.047", "O 0.083 1.772 1.091", "H -3.205 -2.821 1.564", "H -1.244 -2.276 2.917", "H -4.428 0.308 0.477", "H -2.895 1.947 1.443", "H -2.152 1.903 -3.154", "H -1.260 3.193 -1.283", "H 2.306 0.215 -2.422", "H 0.446 -0.769 -3.680", "H 2.561 -0.456 1.005", "H 3.550 -0.724 -0.167", "H 1.008 -0.849 2.664", "H 0.580 0.170 1.566", "H 2.540 2.563 -0.908", "H 2.932 1.495 0.154", "H 0.929 2.107 0.705", "H -0.110 2.359 1.836"], "saddle 1": ["F -2.030 -2.908 0.387", "Si -1.125 -1.747 1.117", "F -1.911 -1.807 2.521", "O 0.304 -2.497 1.071", "Si 1.929 -2.519 0.882", "O 2.322 -1.865 -0.566", "Si 1.939 -1.473 -2.102", "O 1.278 0.038 -2.088", "Si 0.178 0.996 -2.860", "O -1.275 0.867 -2.133", "Si -2.307 0.213 -1.050", "O -1.442 -0.508 0.134", "O -0.418 3.234 0.386", "O -1.585 1.937 2.475", "O -0.023 -0.166 2.179", "O 1.621 1.397 0.487", "H 2.353 -3.930 0.912", "H 2.580 -1.721 1.937", "H 0.945 -2.423 -2.645", "H 3.183 -1.445 -2.891", "H 0.049 0.552 -4.263", "H 0.650 2.386 -2.750", "H -3.151 -0.787 -1.735", "H -3.111 1.298 -0.458", "H -0.073 4.115 0.593", "H 0.375 2.642 0.358", "H -1.247 2.486 1.721", "H -2.504 1.728 2.248", "H -0.637 0.614 2.354", "H 0.344 -0.420 3.041", "H 1.140 0.797 1.096", "H 1.651 0.913 -0.358"], "intermediate 1": ["F -3.160 -0.250 0.704", "Si -1.590 0.080 0.418", "F -1.733 -0.522 -1.156", "O -1.121 1.576 -0.084", "Si -0.477 2.285 -1.403", "O 0.940 1.516 -1.778", "Si 1.632 0.727 -3.052", "O 0.878 -0.701 -3.303", "Si 0.635 -2.226 -2.755", "O 0.874 -2.283 -1.137", "Si 0.184 -2.441 0.342", "O -0.473 -1.041 0.869", "O -2.161 -1.011 4.004", "O 0.750 1.795 2.722", "O 2.318 0.885 0.692", "O -1.570 0.774 2.151", "H -1.383 2.207 -2.567", "H -0.163 3.679 -1.040", "H 1.472 1.535 -4.276", "H 3.044 0.509 -2.689", "H 1.635 -3.110 -3.388", "H -0.742 -2.630 -3.097", "H -0.866 -3.480 0.269", "H 1.254 -2.804 1.289", "H 0.732 2.763 2.682", "H -3.115 -1.180 4.068", "H 1.356 1.512 1.988", "H -0.682 1.196 2.404", "H 1.904 1.119 -0.162", "H -1.774 -1.868 3.763", "H -1.801 0.108 2.867", "H 3.202 1.280 0.657"], "saddle 2": ["F 0.453 -2.869 -1.076", "Si 0.219 -1.306 -0.482", "F -0.096 0.329 0.069", "O -0.336 -1.893 0.968", "Si -1.381 -1.394 2.121", "O -0.784 -0.164 3.030", "Si -0.354 1.414 3.073", "O 1.244 1.574 2.754", "Si 2.654 0.829 2.389", "O 3.000 0.996 0.800", "Si 2.759 0.398 -0.710", "O 1.825 -0.942 -0.673", "O -1.910 1.062 -2.482", "O -1.452 -2.773 -3.618", "O -0.754 2.758 -0.902", "O -0.868 -0.991 -1.745", "H -2.644 -0.949 1.493", "H -1.598 -2.531 3.036", "H -1.125 2.195 2.087", "H -0.593 1.901 4.446", "H 2.546 -0.607 2.723", "H 3.727 1.499 3.147", "H 4.074 0.001 -1.251", "H 2.143 1.456 -1.536", "H -0.972 -3.612 -3.529", "H -1.397 0.084 -2.115", "H -1.353 3.224 -0.298", "H -2.389 -3.023 -3.585", "H -0.401 2.005 -0.382", "H -1.660 1.219 -3.409", "H -1.054 -1.717 -2.409", "H -1.522 1.826 -1.933"], "intermediate 2": ["F 1.990 2.189 1.151", "Si 0.714 1.230 1.709", "F -0.582 0.217 2.259", "O -0.335 2.023 0.660", "Si -1.967 2.123 0.518", "O -2.547 0.854 -0.351", "Si -2.218 -0.229 -1.527", "O -1.332 -1.479 -0.909", "Si -1.327 -2.504 0.391", "O 0.173 -2.524 1.027", "Si 1.462 -1.713 1.627", "O 1.507 -0.146 1.111", "O 1.064 -1.736 -2.466", "O 1.008 2.363 -1.803", "O 2.313 0.206 -1.395", "O 0.986 1.770 3.260", "H -2.640 2.130 1.829", "H -2.245 3.360 -0.240", "H -3.503 -0.746 -2.034", "H -1.393 0.380 -2.588", "H -2.326 -2.047 1.375", "H -1.616 -3.865 -0.098", "H 2.672 -2.361 1.086", "H 1.426 -1.762 3.101", "H 1.493 -2.586 -2.278", "H 0.218 -1.756 -1.971", "H 0.527 2.398 -0.946", "H 1.812 1.072 -1.658", "H 0.319 2.251 -2.478", "H 1.840 -0.586 -1.864", "H 0.385 1.390 3.917", "H 2.123 0.084 -0.415"], "saddle 3": ["F -3.002 0.024 -1.309", "Si -1.624 0.656 -0.712", "F -1.943 2.134 -1.473", "O -1.642 1.319 0.800", "Si -1.321 2.760 1.510", "O 0.155 3.291 1.030", "Si 1.642 2.920 0.452", "O 2.079 1.417 0.932", "Si 1.987 0.227 2.052", "O 0.492 -0.421 2.056", "Si -0.853 -1.245 1.669", "O -1.311 -0.973 0.085", "O 0.732 -3.479 -2.309", "O 1.804 -1.344 -1.092", "O -1.606 -2.941 -1.291", "O -0.211 0.436 -1.561", "H -2.318 3.780 1.134", "H -1.304 2.524 2.966", "H 1.618 2.937 -1.023", "H 2.595 3.907 0.996", "H 2.993 -0.797 1.720", "H 2.219 0.806 3.392", "H -0.579 -2.695 1.723", "H -1.931 -0.864 2.594", "H 0.780 -3.382 -3.273", "H 1.231 -2.702 -1.938", "H 1.114 -0.654 -1.240", "H -2.258 -2.768 -1.991", "H -1.448 -1.906 -0.594", "H -0.733 -3.174 -1.752", "H 0.004 1.146 -2.185", "H 2.639 -0.938 -1.368"], "intermediate 3": ["F -3.370 0.237 -1.192", "Si -1.910 0.854 -0.835", "F -2.349 2.374 -1.402", "O -1.658 1.358 0.710", "Si -1.157 2.642 1.593", "O 0.405 2.976 1.227", "Si 1.843 2.536 0.589", "O 2.074 0.914 0.776", "Si 1.846 -0.330 1.830", "O 0.251 -0.670 1.921", "Si -1.134 -1.326 1.370", "O -1.442 -0.863 -0.216", "O 1.817 -0.474 -1.816", "O 1.356 -3.117 -1.447", "O -1.219 -2.642 -1.929", "O -0.688 0.677 -1.941", "H -1.962 3.842 1.296", "H -1.250 2.252 3.012", "H 1.859 2.806 -0.860", "H 2.904 3.267 1.309", "H 2.584 -1.491 1.299", "H 2.297 0.070 3.176", "H -0.988 -2.792 1.287", "H -2.244 -0.916 2.239", "H -1.381 -1.630 -0.959", "H 2.203 -0.011 -1.053", "H 1.467 -3.341 -0.510", "H -0.275 -2.946 -1.786", "H -1.784 -3.407 -1.737", "H 0.904 -0.106 -1.869", "H -0.607 1.414 -2.566", "H 1.608 -2.157 -1.516"], "saddle 4": ["F -1.721 2.946 -2.052", "Si -1.542 1.465 -1.353", "F -2.983 0.912 -1.824", "O -1.460 1.930 0.207", "Si -0.839 3.059 1.217", "O 0.797 3.028 1.131", "Si 2.183 2.270 0.711", "O 2.040 0.650 0.993", "Si 1.408 -0.380 2.117", "O -0.219 -0.382 1.982", "Si -1.573 -0.853 1.190", "O -1.465 -0.514 -0.428", "O 1.642 -0.763 -1.556", "O -1.360 -2.501 -2.077", "O 0.932 -3.377 -0.868", "O -0.232 1.010 -2.179", "H -1.289 4.409 0.826", "H -1.263 2.705 2.583", "H 2.440 2.430 -0.731", "H 3.269 2.820 1.543", "H 1.951 -1.720 1.827", "H 1.750 0.099 3.470", "H -1.715 -2.320 1.303", "H -2.711 -0.138 1.789", "H 1.993 -0.354 -0.745", "H 1.420 -1.686 -1.301", "H -0.580 -2.980 -1.710", "H 0.841 -3.515 0.088", "H -1.461 -1.291 -1.082", "H 1.501 -4.099 -1.178", "H 0.355 0.254 -1.904", "H -2.108 -3.113 -1.991"], "the products' complex": ["F -0.287 -1.145 -1.082", "Si -1.621 -0.840 -0.258", "F -2.401 -2.236 -0.291", "O -1.257 -0.465 1.253", "Si -0.882 -0.931 2.789", "O -0.065 -2.342 2.740", "Si 1.183 -3.234 2.161", "O 1.852 -2.477 0.874", "Si 2.667 -1.174 0.309", "O 1.943 0.184 0.856", "Si 1.546 1.770 0.748", "O 0.426 2.048 -0.416", "O -2.519 0.249 -1.013", "O 0.792 1.411 -2.937", "O -1.748 0.747 -3.700", "O -2.182 2.714 -0.357", "H -2.138 -1.156 3.529", "H -0.058 0.133 3.384", "H 0.656 -4.532 1.703", "H 2.187 -3.386 3.234", "H 4.049 -1.218 0.835", "H 2.648 -1.222 -1.164", "H 0.930 2.184 2.022", "H 2.786 2.529 0.463", "H -0.105 1.172 -3.285", "H -2.469 1.228 -0.731", "H 0.601 1.824 -1.381", "H 1.090 2.155 -3.483", "H -1.198 2.624 -0.284", "H -1.806 -0.066 -4.225", "H -2.492 2.936 0.535", "H -2.126 0.513 -2.827"], "saddle 5": ["F -1.022 -2.373 1.165", "Si 0.015 -1.786 0.041", "F -0.287 -3.119 -0.952", "O -0.581 -0.712 -1.058", "Si -1.204 -0.524 -2.549", "O -1.744 1.032 -2.620", "Si -1.845 2.325 -1.614", "O -2.625 1.923 -0.234", "Si -3.242 0.802 0.787", "O -2.180 0.460 1.981", "Si -0.639 0.178 2.460", "O 0.284 -0.340 1.191", "O 1.628 -2.135 0.095", "O 2.949 -0.254 -1.585", "O 3.312 -1.043 1.944", "O 1.805 1.260 0.193", "H -0.165 -0.706 -3.583", "H -2.354 -1.423 -2.774", "H -2.613 3.373 -2.309", "H -0.487 2.789 -1.257", "H -3.543 -0.430 0.030", "H -4.447 1.373 1.418", "H -0.671 -0.824 3.539", "H -0.030 1.447 2.909", "H 3.918 -0.297 -1.545", "H 2.169 -1.707 0.805", "H 2.635 -1.096 -1.193", "H 2.317 0.762 -0.531", "H 3.128 -1.338 2.849", "H 3.165 -0.084 1.968", "H 1.054 0.503 0.683", "H 1.300 1.964 -0.250"]}, "run_times": ["search by a learned potential (OrbMol-v2) plus a model of solvation (32 atoms): 1,361 s on 32 vCPUs (AMD EPYC).", "convergence of saddles, with the descents to their ends, by B3LYP-D4 in C-PCM water, in PySCF, 5 runs (32 atoms): 823 to 1,513 s each on 16 vCPUs (AMD EPYC, Intel Xeon).", "relaxation of the lowest candidates by B3LYP-D4 in C-PCM water, in PySCF, 6 runs (23 to 32 atoms): 411 to 1,036 s each on 16 vCPUs (AMD EPYC, Intel Xeon).", "vibrations by B3LYP-D4 in C-PCM water, in PySCF, 11 runs (23 to 32 atoms): 601 to 1,814 s each on 32 vCPUs (AMD EPYC, Intel Xeon).", "search by a learned potential (OrbMol-v2) plus a model of solvation, 3 runs (12 to 23 atoms): 212 to 367 s each on 16 vCPUs (AMD EPYC).", "relaxation of the lowest candidates by B3LYP-D4 in C-PCM water, in PySCF (20 atoms): 521 s on 8 vCPUs (AMD EPYC).", "vibrations by B3LYP-D4 in C-PCM water, in PySCF (20 atoms): 702 s on 16 vCPUs (AMD EPYC).", "relaxation of the lowest candidates by B3LYP-D4 in C-PCM water, in PySCF, 2 runs (3 to 12 atoms): 17 to 133 s each on 4 vCPUs (AMD EPYC).", "vibrations by B3LYP-D4 in C-PCM water, in PySCF, 2 runs (3 to 12 atoms): 7 to 235 s each on 4 vCPUs (AMD EPYC, Intel Xeon).", "search by a learned potential (OrbMol-v2) plus a model of solvation (3 atoms): 10 s on 4 vCPUs (AMD EPYC).", "def2-TZVPD single points in PySCF, in four functionals in SMD water, and in ωB97M-V also in C-PCM and a vacuum, 11 runs (23 to 32 atoms): 373 to 1,356 s each on 8 vCPUs (AMD EPYC, Intel Xeon).", "def2-TZVPD single points in PySCF, in four functionals in SMD water, and in ωB97M-V also in C-PCM and a vacuum, 3 runs (3 to 20 atoms): 18 to 683 s each on 4 vCPUs (AMD EPYC)."]}